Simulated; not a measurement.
{"formula": "Zn4P6N12S", "space_group": "I-43m", "property": "point defect", "of": {"defect": "N vacancy"}, "method": {"name": "DD-RSH-CAM supercell at one k-point, with the atoms held where r²SCAN left them after a search in PBEsol, and corrected for its size", "program": "VASP 6.6.1, with our DFT code for the band gap and the permittivities, and pydefect 0.10.1 for the correction", "known_error": "Seven anion vacancies' levels were 0.2 eV from measured ones on average."}, "notes": ["The remaining notes are on the crystal's structure and ground state.", "The gap in r²SCAN is typically 20 to 30% too narrow, by our tests."], "caution": "Some of these results are doubtful; see the notes after them.", "values": {"host_band_gap_eV": 6.84, "stable_charges": [3, 1, -1, -2, -3], "further_charges_may_be_stable": true, "transition_levels": [{"charges": "+3/+1", "above_valence_band_eV": 1.02, "below_conduction_band_eV": 5.83}, {"charges": "+1/-1", "above_valence_band_eV": 3.74, "below_conduction_band_eV": 3.11}, {"charges": "-1/-2", "above_valence_band_eV": 6.33, "below_conduction_band_eV": 0.51}, {"charges": "-2/-3", "above_valence_band_eV": 6.64, "below_conduction_band_eV": 0.2}]}, "structure": {"cell": {"a": 8.176}, "sites": [["Zn", "8c", 0.1658, 0.1658, 0.1658], ["P", "12d", 0.25, 0.5, 0], ["N", "24g", 0.1401, 0.1401, 0.41], ["S", "2a", 0, 0, 0]], "relaxed_in": "r²SCAN", "starting_structure": "a calculated one from the Materials Project"}, "ground_state": {"method": "r²SCAN", "program": "our DFT code", "energy_above_hull_meV_per_atom": 0, "magnetic_order": "none"}, "notes_on_the_results": {"notes": ["Charges from +3 to −3 were calculated, in a supercell of 92 atoms whose images lie 11.6 Å apart. There, at one mean-value k-point, away from Γ, VASP relaxed 19 defect structures with PBEsol, and then, with r²SCAN, the best at each charge that the defect held. A relaxation stops, often at its first step in the second functional, once it is predicted to gain under 4 meV more in the first or 8 meV in the second, and that gain is counted. One that runs out of steps may have up to 50 meV left. The size correction (after Kumagai and Oba) uses a static permittivity of 8.1.", "VASP then ran DD-RSH-CAM on seven of the defect's structures and on the perfect cell, with the atoms held. Those are the states that were stable in r²SCAN or might become so, and the hybrid hasn't tested any other charge. The valence-band top is the perfect cell's highest level, moved by r²SCAN's step from its k-point to the true top, and the gap of 6.8 eV is DD-RSH-CAM's by our DFT code. DD-RSH-CAM's share of exact exchange falls from 100% at short range to 24% at long range, which is the inverse of the crystal's electronic permittivity, and is half way between at 0.3 Å.", "As the Fermi level rises through the gap, the defect's charge goes from +3 to +1, then −1, then −2, then −3. (+3/+1) lies 1.02 eV above the valence-band top and 5.83 eV below the conduction-band bottom. It takes more than one electron at once (negative U), and there the charge +2 lies 1.44 eV higher. (+1/−1) lies 3.74 eV above the valence-band top and 3.11 eV below the conduction-band bottom. It takes more than one electron at once, but there the charge 0 lies 0.06 eV higher, so near that a negative U isn't shown. (−1/−2) lies 6.33 eV above the valence-band top and 0.51 eV below the conduction-band bottom. (−2/−3) lies 6.64 eV above the valence-band top and 0.20 eV below the conduction-band bottom.", "Counting from the valence-band top, the study from r²SCAN's energies, in HSE06's gap of 5.8 eV, has (+3/+1) at 0.34 eV; (+1/−1) at 3.07 eV; (−1/−2) at 5.45 eV; (−2/−3) at 5.76 eV. That puts (+3/+1) 5.48 eV, (+1/−1) 2.75 eV, (−1/−2) 0.38 eV and (−2/−3) 0.06 eV below HSE06's conduction-band bottom.", "At a charge of +3, its 2 nearest P (at first 1.63 Å away) move about 0.45 Å outwards. At a charge of +1, its 2 nearest P (at first 1.63 Å away) move about 0.1 Å inwards. At a charge of −1, its 2 nearest P (at first 1.63 Å away) move about 0.1 Å outwards. At a charge of −2, with one unpaired electron and 45% of the atoms' spin on one Zn, its 2 nearest P (at first 1.63 Å away) move by under 0.05 Å on average. At a charge of −3, its 2 nearest P (at first 1.63 Å away) move about 0.1 Å inwards.", "That near the conduction-band bottom, and at so high a charge, (−2/−3) may not lie in the gap at all, given the error of the correction for the cell's size.", "The study in r²SCAN has these doubts, which the hybrid hasn't tested. With the Fermi level at the valence-band top, S on N's site and a distant vacancy of S together cost 0.5 eV less, so there this vacancy may turn into such a pair.", "In the study in r²SCAN, the last hole at a charge of +3 is bound hardly more deeply, if at all, than one that traps itself in the perfect crystal, which gains perhaps 0.22 eV with its self-interaction avoided. So it may belong or pass to the host, and that charge may not be stable."]}, "run_times": {"this_property": ["Our DFT code, r²SCAN DFPT permittivity and Born charges with their ground state (23 atoms, 32 k-points, further k-points of its own for the field's response): 13 s on 16 vCPUs (AMD EPYC).", "Our DFT code, RPA@r²SCAN dielectric matrix at one q-point with its ground state (23 atoms, 2 k-points, 1,140 empty bands, 150 eV screening cutoff): 20 s on 16 vCPUs (AMD EPYC).", "Our DFT code, DD-RSH-CAM single point (23 atoms, 3×3×3 k-mesh): 31 s on 16 vCPUs (AMD EPYC).", "Our DFT code, DD-RSH-CAM's screened stand-in single point with band energies (23 atoms, 3×3×3 k-mesh, bands at 4 k-points): 72 s on 16 vCPUs (AMD EPYC).", "Our DFT code, r²SCAN single point (23 atoms, 32 k-points): 10 s on 4 vCPUs (AMD EPYC).", "Our DFT code, HSE06 single point with band energies (23 atoms, 3×3×3 k-mesh, bands at 4 k-points): 62 s on 16 vCPUs (AMD EPYC).", "Our DFT code, r²SCAN single point with band energies (23 atoms, 4×4×4 k-mesh, bands at 4 k-points): 13 s on 4 vCPUs (AMD EPYC).", "Our DFT code, r²SCAN DFPT Γ-point phonons, permittivity and Born charges with their ground state (23 atoms, 32 k-points, further k-points of its own for the field's response): 43 s on 16 vCPUs (AMD EPYC).", "pydefect, finite-size charge corrections, 28 runs: 2 to 3 s each on 4 vCPUs, summing to 68 s.", "Its runs, timed or not, include those on the perfect crystal, and the semilocal search for the defect's structures."]}}